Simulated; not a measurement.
{"formula": "Y3NiAlS7", "space_group": "P6_3", "property": "altermagnetism and spin splitting", "method": {"name": "r²SCAN", "program": "dft", "known_error": "Its classing of a given order agreed with a second analysis for all 137 antiferromagnets in our tests, and r²SCAN overstated the largest splitting by 40% in the one metal that we set against photoemission (Yang et al., arXiv:2405.12575)."}, "notes": ["These values belong to the calculated collinear order, which may well not be the real one, and another order would have others.", "A mean splitting is over a k-mesh with points where symmetry allows no splitting, which in our tests made it typically 5% too low, and can hide most of a small one.", "The remaining notes are on the crystal's structure and ground state.", "r²SCAN can choose the wrong magnetic order, or give one to a crystal that really has none."], "caution": "The crystal's structure or ground state is in some doubt; see the notes after the results.", "values": {"is_altermagnet": true, "largest_spin_moment_within_a_sphere_μB": 1.37, "wave_type": "g", "mean_splitting_in_the_top_1_eV_of_filled_states_eV": 0.021, "mean_splitting_in_the_bottom_1_eV_of_empty_states_eV": 0.01, "largest_splitting_in_those_filled_states_eV": 0.091, "is_clearly_below_other_sorts_of_order": false, "best_other_order_less_best_altermagnet_meV_per_magnetic_atom": -0.5}, "structure": {"cell": {"a": 9.577, "c": 6.148}, "sites": [["Y", "6c", 0.1545, 0.3769, 0], ["Ni", "2a", 0, 0, 0.3337], ["Al", "2b", "1/3", "2/3", 0.4258], ["S", "2b", "1/3", "2/3", 0.7882], ["S", "6c", 0.0906, 0.5693, 0.2717], ["S", "6c", 0.1003, 0.2315, 0.5944]], "relaxed_in": "r²SCAN", "starting_structure": "a calculated one from the Materials Project"}, "ground_state": {"method": "r²SCAN", "program": "dft", "energy_above_hull_meV_per_atom": 3, "magnetic_order": "antiferromagnetic"}, "notes_on_the_results": {"notes": ["In the calculated order, spins are opposed in all of the Ni–Ni pairs at 3.07 Å. The real crystal's pattern can be another.", "It is an altermagnet, of g-wave type. No translation or inversion takes one spin's atoms to the other's, but a sixfold screw rotation does. So the two spins' bands are split, with a sign that changes across four surfaces through Γ. Of the orders that were searched, the best that isn't an altermagnet lies within 0.5 meV per Ni of it, which is too close to rank. That compares the best order of each sort on the structure and k-points of the search's rougher runs, and so leaves out what each gains by relaxing. Some planes of its magnetic atoms lie 8.3 Å apart, and with the spins reversed in every other period across those it would be no altermagnet. With no atom moved, that order lies 0.5 meV per Ni lower. The energy that is given for the best other order counts that one too.", "The splittings leave out spin–orbit coupling, and are between each band and the same band of the other spin at its k-point. The largest splitting found in the top 1 eV of the filled states is 0.091 eV, between −0.66 and −0.57 eV from the valence top, at a point near k = (0.33, 0, 0.17). Bands are paired in order of energy, which understates a splitting where they cross. Here k is in the reciprocal axes of the conventional cell.", "The remaining notes are on the crystal's structure and ground state.", "Without a U, the gap in r²SCAN of a compound with moments on an open d shell can be several times too narrow."]}, "run_times": {"this_property": ["r²SCAN single point (24 atoms, 24 k-points, spin-polarised): 50 s on 4 vCPUs (AMD EPYC).", "r²SCAN single point (48 atoms, 12 k-points, spin-polarised): 69 s on 16 vCPUs (AMD EPYC).", "Together these used 22 vCPU-minutes."]}}